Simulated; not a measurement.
{"formula": "Cu2ZrTe3", "space_group": "C2/m", "property": "plasma frequency and Fermi velocity", "method": {"name": "r²SCAN+rVV10", "program": "The DFT code and BoltzTraP2 26.3.1", "known_error": "In our tests on 28 metals, its plasma frequencies missed the measured ones by 13% in the median and were mostly too high, most of all in the magnets Fe and FeSn, at 1.7 and 2.6 times the measured."}, "notes": ["BoltzTraP2 interpolated the bands from 557 irreducible k-points. The sums over the Fermi surface are at 300 K, without spin–orbit coupling. The plasma frequency is Drude's, unscreened. All electrons are taken to have one mean free path λ, which isn't calculated. Correlations that make electrons heavier are left out.", "The remaining notes are on the crystal's structure and ground state.", "r²SCAN+rVV10 puts Cu's and Ag's filled d levels too high, so such a compound's gap is typically 0.6 to 1.1 eV too narrow, and can close."], "caution": "Some of these results are doubtful; see the notes after them.", "values": {"plasma_frequency_eV": 0.33, "rms_fermi_velocity_1e5_m_per_s": 2.17, "resistivity_times_mean_free_path_1e-16_ohm_m2": null, "lowest_plasma_frequency_eV": 0.19, "highest_plasma_frequency_eV": 0.49, "resistivity_times_mean_free_path_along_best_axis_1e-16_ohm_m2": 549, "resistivity_times_mean_free_path_along_worst_axis_1e-16_ohm_m2": null}, "structure": {"cell": {"a": 20.375, "b": 4.062, "c": 7.289, "beta": 98.83}, "sites": [["Cu", "4i", 0.0487, 0, 0.1482], ["Cu", "4i", 0.2857, 0, 0.576], ["Zr", "4i", 0.3539, 0, 0.9493], ["Te", "4i", 0.079, 0, 0.8171], ["Te", "4i", 0.2499, 0, 0.2204], ["Te", "4i", 0.4154, 0, 0.6372]], "relaxed_in": "r²SCAN+rVV10", "starting_structure": "a calculated one from the Materials Project"}, "ground_state": {"method": "r²SCAN+rVV10", "program": "dft", "energy_above_hull_meV_per_atom": 0, "magnetic_order": "none"}, "notes_on_the_results": {"notes": ["The plasma frequency is 0.49 eV along b, 0.20 at 23° from c and 0.19 at 12° from [101], with a root mean square of 0.33. On their own k-mesh, these sums have 0.022 states per eV and atom at the Fermi level.", "The resistivity times λ is 549 × 10⁻¹⁶ Ω m² along b, 2400 at 12° from the normal to the bc plane and 2700 at 12° from c, with a harmonic mean of 1100. A product of over 999 isn't given as a value, since it is only rough, and the k-mesh's noise can make it far too low.", "A plasma frequency under 0.2 eV may be mostly the k-mesh's noise.", "In this method it has few carriers, whose number rests on a slight overlap of the bands, so these figures are only rough."]}, "run_times": {"this_property": ["r²SCAN+rVV10 single point with band energies, 5 runs (12 atoms, 160 k-points): from 15 s (bands at 82 k-points) to 32 s (bands at 557 k-points) on 16 vCPUs (AMD EPYC), summing to 1.9 min.", "BoltzTraP2, band interpolation and Boltzmann transport, 3 runs (12 atoms, 4 bands): from 2 s (82 irreducible k-points) to 2 s (557 irreducible k-points) on 4 vCPUs (Intel Xeon), summing to 6 s.", "Together these used 31 vCPU-minutes."]}}